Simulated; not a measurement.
{"formula": "PaAgSbN", "space_group": "P4/nmm", "property": "orbital make-up of the electronic states", "method": {"name": "r²SCAN, with Löwdin's projections of the states", "program": "our DFT code", "known_error": "In our tests on 61 crystals, our DFT code and VASP agreed within 0.05 eV on a centre and 1 point on a share nine times in ten, but another choice of orbitals often changes a share by 10 to 60% of itself, and typically moves a centre by 0.1 eV, or by 0.3 for an early metal's d and 0.7 for a metal's p."}, "notes": ["Our DFT code projects the states on free atoms' orbitals, made orthogonal by Löwdin's method, and our own script averages over energy, so counts and shares are approximate.", "A shell's centre is the mean energy of the middle 80% of its filled states, over all its element's atoms, and its marks are the means around their 10% and 90% points. Its count includes its share of the bonds, so a formally empty shell has one too.", "What a shell has below the lowest energy that is counted, as in the 2s bands of N, O and F, is left out, so its count can be short.", "Energies are from the Fermi level, and states are counted down to −12 eV, or −17 for Sb 5s. A shell may have gaps between its marks, so its centre is a mean and needn't be a level. Weight in a distant band can pull a mark far out, and the centre too.", "In reality the 5f states of Pa are much changed by spin–orbit coupling and by correlation, which are left out, so their figures are only a rough guide.", "Densities of states are of both spins, and are converged to about 5%, except beside narrow peaks and in dips. Those at the Fermi level are averaged over about 0.1 eV, so beside a steep edge they take in its tail.", "The rest of the states lies in shells that aren't named, such as most elements' outer s, or in no orbital, as between the atoms. Most metals' empty p shells aren't projected on, so their neighbours' counts and shares take in part of that weight.", "The d shell of Pa is wide enough to take in part of the neighbours' states, so its weight in the filled states and at the Fermi level can be too high.", "These states are calculated without spin–orbit coupling, which would split Sb 5p.", "The remaining notes are on the crystal's structure and ground state.", "Few compounds of Pa have been made, so a missing competing phase is likelier than usual.", "DFT can miss strong correlation in the 5f bands of protactinium, so the real states at the Fermi level may be quite different."], "caution": "The crystal's structure or ground state is in some doubt; see the notes after the results.", "structure": {"origin_choice": 2, "cell": {"a": 4.01, "c": 9.731}, "sites": [["Pa", "2c", 0.25, 0.25, 0.3811], ["Ag", "2a", 0.75, 0.25, 0], ["Sb", "2c", 0.25, 0.25, 0.7885], ["N", "2b", 0.75, 0.25, 0.5]], "relaxed_in": "r²SCAN", "starting_structure": "a calculated one from the Alexandria database"}, "values": {"filled_shells": {"Pa 6d": {"electrons_per_atom": 2.1, "centre_eV": -4.57, "lower_mark_eV": -8.0, "upper_mark_eV": -1.6}, "Pa 5f": {"electrons_per_atom": 1.6, "centre_eV": -2.53, "lower_mark_eV": -4.9, "upper_mark_eV": -0.7}, "Ag 4d": {"electrons_per_atom": 9.8, "centre_eV": -5.28, "lower_mark_eV": -6.3, "upper_mark_eV": -3.9}, "Sb 5s": {"electrons_per_atom": 1.5, "centre_eV": -9.77, "lower_mark_eV": -10.5, "upper_mark_eV": -5.5}, "Sb 5p": {"electrons_per_atom": 3.7, "centre_eV": -2.85, "lower_mark_eV": -5.9, "upper_mark_eV": -1.0}, "N 2p": {"electrons_per_atom": 3.7, "centre_eV": -4.4, "lower_mark_eV": -5.6, "upper_mark_eV": -2.9}}, "states_at_the_fermi_level_per_eV_per_atom": 0.091, "mean_states_per_eV_per_atom_in_ranges_from_the_fermi_level": {"−1.5 to 0 eV": 0.34, "−0.3 to 0 eV": 0.05, "0 to 0.3 eV": 0.84, "0 to 1.5 eV": 1.74}, "shares_at_the_fermi_level_percent": {"Pa 5f": 76, "Pa 6d": 12, "Sb 5p": 4, "Ag 4d": 1, "the rest": 7}, "states_at_the_fermi_level_per_eV_per_atom_of_its_element": {"Pa 6d": 0.043, "Pa 5f": 0.28, "Ag 4d": 0.004, "Sb 5s": 0.002, "Sb 5p": 0.015, "N 2p": 0.002}}, "ground_state": {"method": "r²SCAN", "program": "our DFT code", "energy_above_hull_meV_per_atom": 0, "magnetic_order": "none"}, "notes_on_the_results": {"notes": ["Within 1.5 eV of the Fermi level the density of states, per eV and atom and averaged over about 0.1 eV, is highest (2.89) at +0.95 eV. It stays above half of that from +0.23 to +1.18 eV. Within 1.5 eV of the Fermi level it is lowest (0.047) at −0.10 eV.", "The remaining notes are on the crystal's structure and ground state.", "The ground state's bands, in r²SCAN, touch or overlap only slightly, and that functional can close a real gap.", "Spin–orbit coupling takes the ground state's density of states at the Fermi level from 0.09 to 0.06 per eV per atom."]}, "run_times": {"this_property": ["Our DFT code, r²SCAN single point with density of states (8 atoms, 324 k-points, 1,792-point k-mesh for the density of states): 19 s on 16 vCPUs (Intel Xeon)."]}}